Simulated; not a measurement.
{"formula": "Sc6SbS4", "space_group": "Cmcm", "property": "relaxed structure and formation energy", "method": {"name": "r²SCAN", "program": "dft", "known_error": "On compounds other than oxides and halides in our tests, it missed measured formation enthalpies by 0.06 eV per atom and volumes by 1.6% on average. Its competing phases and elements may have used any of our builds. Put on one zero, their energies agreed within 0.13 meV per atom in nine of ten, but about one magnetic run in fifty ended in another state."}, "notes": ["A learned potential took the relaxation's first steps, and DFT finished it. No distortion of lower symmetry was looked for, except any that an order of spins or orbitals brings, so the crystal may be unstable against one.", "The values with spin–orbit coupling rest on a further run, with no atom moved. All the others leave it out.", "The hull is built from a list of measured and predicted phases of these elements, in the same method. Most of those were relaxed by a learned potential and then loosely by DFT, which in a few left the potential's cell as it was.", "In our tests the cohesive energies of 22 transition metals missed by 0.4 eV per atom on average, and a compound carries its elements' errors in proportion.", "The states at the Fermi level are averaged over about 0.1 eV.", "A label such as Sc1 counts that element's sites, in the structure's order.", "The formation energy is relative to hcp Sc (ferromagnetic in r²SCAN, unlike the real metal; the moments lower that metal by about 40 meV per Sc atom), rhombohedral Sb and orthorhombic S₈.", "Our list of phases has no other structure of this formula, so none was compared."], "values": {"formation_energy_eV_per_atom": -1.769, "energy_above_hull_meV_per_atom": 20, "cohesive_energy_eV_per_atom": 5.27, "band_gap_eV": 0.0, "states_at_fermi_level_per_eV_per_atom": 0.65, "unenhanced_sommerfeld_coefficient_mJ_per_K2_per_mol_of_atoms": 1.54, "density_g_per_cm3": 4.05, "volume_Å3_per_atom": 19.38, "magnetic_order": "none", "formation_energy_with_spin_orbit_eV_per_atom": -1.769, "band_gap_with_spin_orbit_eV": 0.0, "states_at_fermi_level_with_spin_orbit_per_eV_per_atom": 0.65, "dimensions_of_bonding": 3, "is_polar": false, "nearest_neighbours_Å": {"Sc–S": 2.49, "Sc–Sb": 2.89}, "neighbours": {"Sc1": "6 S (2 at 2.55 and 4 at 2.64 Å) and 12 Sc (4 at 3.56, 6 at 3.68 and 2 at 3.77 Å) [ScS₆ octahedron]", "Sc2": "2 S at 2.49 Å (146° apart), 2 Sb at 2.89 Å and 4 Sc at 3.44 Å", "Sc3": "5 S (1 at 2.58, 2 at 2.59 and 2 at 2.63 Å), 1 Sb at 3.34 Å and 12 Sc at 3.52 to 3.77 Å", "Sc4": "3 S (1 at 2.52 and 2 at 2.57 Å), 2 Sb at 2.96 Å and 10 Sc at 3.38 to 3.77 Å", "Sb": "8 Sc (2 at 2.89, 4 at 2.96 and 2 at 3.34 Å)", "S1": "6 Sc at 2.49 to 2.59 Å", "S2": "6 Sc at 2.52 to 2.64 Å"}, "shortest_distances_of_other_pairs_Å": {"Sb–Sb": 3.77}, "lowest_mixture_of_other_formulas": [{"formula": "ScS", "space_group": "P6_3/mmc", "share_of_atoms": 0.727, "formation_energy_eV_per_atom": -2.123, "structure_is_by_analogy": true}, {"formula": "Sc2Sb", "space_group": "P4/nmm", "share_of_atoms": 0.273, "formation_energy_eV_per_atom": -0.899, "structure_is_from": "the Materials Project"}], "energy_above_that_mixture_meV_per_atom": 20}, "structure": {"cell": {"a": 3.77, "b": 12.114, "c": 18.675}, "sites": [["Sc", "4a", 0, 0, 0], ["Sc", "4c", 0, 0.1518, 0.25], ["Sc", "8f", 0, 0.2738, 0.5848], ["Sc", "8f", 0, 0.4595, 0.1596], ["Sb", "4c", 0, 0.8327, 0.25], ["S", "8f", 0, 0.0916, 0.1227], ["S", "8f", 0, 0.3615, 0.0409]], "relaxed_in": "r²SCAN", "before_relaxation": {"source": "a calculated one from the Alexandria database", "space_group": "Cmcm", "cell": {"a": 3.772, "b": 12.124, "c": 18.732}, "sites": [["Sc", "4a", 0, 0, 0], ["Sc", "4c", 0, 0.1519, 0.25], ["Sc", "8f", 0, 0.2729, 0.5868], ["Sc", "8f", 0, 0.459, 0.1588], ["Sb", "4c", 0, 0.8335, 0.25], ["S", "8f", 0, 0.0916, 0.1228], ["S", "8f", 0, 0.361, 0.0399]]}}, "notes_on_the_results": {"notes": ["Through its 2 to 6 S, each Sc shares edges with 0 to 12 Sc, and corners with 6 to 10 Sc (Sc–S–Sc 86 to 179°). That count leaves out Sb.", "No lower state came from starting with parallel or opposed spins."]}, "run_times": {"relaxation_and_ground_state": ["The learned potential PET-MAD, first guess at the structure, which DFT may not use (22 atoms): 12 s on 4 vCPUs (Intel Xeon).", "r²SCAN single point, 3 runs (22 atoms): from 25 s (80 k-points, light settings) to 59 s (20 k-points, spin-polarised) on 4 vCPUs (AMD EPYC), summing to 1.9 min.", "r²SCAN single point, 12 runs: from 14 s (22 atoms, 80 k-points, spin-polarised, light settings) to 59 s (44 atoms, 48 k-points, spin-polarised, light settings) on 16 vCPUs (AMD EPYC), summing to 4.8 min.", "r²SCAN relaxation (22 atoms, 90 k-points, 8 steps): 25 s on 16 vCPUs (AMD EPYC).", "r²SCAN single point with band energies (22 atoms, 216 k-points, bands at 126 k-points): 38 s on 16 vCPUs (AMD EPYC).", "r²SCAN single point with density of states (22 atoms, 54 k-points, 432-point k-mesh for the density of states): 19 s on 16 vCPUs (AMD EPYC).", "r²SCAN+SOC single point with density of states (22 atoms, 54 k-points, 432-point k-mesh for the density of states): 84 s on 16 vCPUs (AMD EPYC).", "Together these used 2.2 vCPU-hours."]}}